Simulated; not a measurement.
{"formula": "LaAu2Ge2", "space_group": "I4/mmm", "property": "relaxed structure and ground state", "method": {"name": "rVV10", "program": "VASP 6.6.1", "in_general": "The crystal is relaxed with density functional theory in VASP, a plane-wave PAW code, using rVV10, a nonlocal van der Waals functional, with spin. DFT starts from a learned potential's guess (PET-MAD or PET-OMat) where that lies near the starting structure, and from the starting structure too where the guess goes far. A few collinear magnetic orders are tried wherever a moment survives, and the relaxation keeps the starting symmetry unless such an order lowers it. All this is at 0 K, for perfectly ordered crystals, without zero-point energy, spin–orbit coupling or a Hubbard U. VASP gives the energies, forces and stresses, and our own optimiser moves the atoms and the cell, with the stress corrected for the finite cutoff."}, "values": {"volume_Å3_per_atom": 22.11, "density_g_per_cm3": 10.19, "formation_energy_eV_per_atom": -0.562, "band_gap_eV": 0.0, "magnetic_order": "none"}, "structure": {"cell": {"a": 4.556, "c": 10.651}, "sites": [["La", "2a", 0, 0, 0], ["Au", "4d", 0, 0.5, 0.25], ["Ge", "4e", 0, 0, 0.3826]], "relaxed_in": "rVV10", "starting_structure": "a calculated one from the Alexandria database", "before_relaxation": {"space_group": "I4/mmm", "cell": {"a": 4.516, "c": 10.514}, "sites": [["La", "2a", 0, 0, 0], ["Au", "4d", 0, 0.5, 0.25], ["Ge", "4e", 0, 0, 0.3815]]}}, "notes_on_the_results": {"notes": ["Relaxed LaAu₂Ge₂: space group I4/mmm, 5 atoms in the primitive cell, 22.11 Å³ per atom, 10.19 g/cm³", "Neighbours: La has 8 Ge at 3.46 Å and 8 Au at 3.50 Å [2 more Ge at 4.08 Å]. Au has 4 Ge at 2.68 Å, 4 Au at 3.22 Å and 4 La at 3.50 Å. Ge has 1 Ge at 2.50 Å, 4 Au at 2.68 Å and 4 La at 3.46 Å [1 more La at 4.08 Å].", "Formation energy: −0.562 eV per atom, from double hcp La (space group P6_3/mmc), fcc Au (space group Fm-3m) and Ge (space group Fd-3m).", "Magnetism: no moments. No lower state came from starting with parallel spins.", "Band gap (rVV10): none, so it is a metal. The density of states at the Fermi level, averaged over about 0.1 eV, is 0.33 per eV per atom."]}, "run_times": {"this_calculation": ["The learned potential PET-MAD, first guess at the structure, which DFT may not use (5 atoms): 12 s on 4 vCPUs (Intel Xeon).", "VASP, rVV10 single point, 4 runs (5 atoms): from 38 s (200 k-points, light settings) to 65 s (200 k-points, spin-polarised, light settings) on 16 vCPUs, summing to 3.5 min.", "The learned potential PET-OMat, finite-difference Hessian to precondition DFT's relaxation (5 atoms): 12 s on 4 vCPUs (Intel Xeon).", "VASP, rVV10 relaxation (5 atoms, 200 k-points, 4 steps): 2.0 min on 16 vCPUs (AMD EPYC).", "VASP, rVV10 single point with band energies (5 atoms, 400 k-points, bands at 111 k-points): 1.7 min on 16 vCPUs (AMD EPYC).", "Together these used 1.9 vCPU-hours."]}}